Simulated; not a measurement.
{"formula": "Ge4TeSe3", "space_group": "R3m", "property": "vacancy", "of": {"defect": "Ge vacancy", "site": ["Ge", "3a", 0, 0, 0], "charge": 0}, "method": {"name": "r²SCAN+rVV10 supercell, relaxed in a fixed cell", "program": "dft", "known_error": "In 25 pure metals the vacancy's energy was 0.3 eV from the measured one on average and up to 1.1 eV off, and five vacancies other than O's in compounds with a gap were 0.2 to 1.1 eV too low; no alloy or metallic compound was checked, and of magnetic compounds only two oxides, whose O vacancies were 0.3 and 0.9 eV too high."}, "notes": ["It is in a supercell of 64 atoms that repeats every 11.6 Å.", "This functional tends to spread holes that may really be localised, with a distortion and a deep level, and no starting structure was made to localise a single one.", "Only the neutral defect was calculated, though in a crystal with a gap a charged one may cost less.", "An element's sites are numbered in the order in which the structure lists them.", "The values leave out spin–orbit coupling.", "The remaining notes are on the crystal's structure and ground state.", "The ground state's two gaps alone don't show whether spin–orbit coupling has inverted the bands.", "With spin–orbit coupling a gap in r²SCAN+rVV10 is usually too narrow, unless the bands are inverted, so it needn't be nearer the real one than the gap without."], "caution": "Some of these results are doubtful; see the notes after them.", "values": {"formation_energy_with_its_atom_put_in_its_element_eV": -0.24, "the_same_with_no_atom_moved_eV": 0.2, "element_as": "Ge (space group Fd-3m)", "change_of_net_moment_muB": 0.0}, "structure": {"cell": {"a": 7.955, "c": 10.702}, "sites": [["Ge", "3a", 0, 0, 0], ["Ge", "9b", 0.1599, 0.8401, 0.3338], ["Te", "3a", 0, 0, 0.5296], ["Se", "9b", 0.1672, 0.8328, 0.8763]], "relaxed_in": "r²SCAN+rVV10", "starting_structure": "an ordered model of a disordered alloy, made by putting other elements into a structure from the Materials Project or the Crystallography Open Database and relaxing it with the learned potential PET-OMat"}, "ground_state": {"method": "r²SCAN+rVV10", "program": "dft", "energy_above_hull_meV_per_atom": 65, "magnetic_order": "none"}, "notes_on_the_results": {"notes": ["Of the sites that DFT relaxed, the cheapest is Ge1. Since its energy is below zero, the perfect crystal would give up some Ge to the element.", "Relaxing moves the nearest atoms: 3 Se by 0.16 Å outwards.", "The crystal's gap in r²SCAN+rVV10 is 0.22 eV, and the vacancy leaves 2.0 holes in the valence band or near it. Electrons or holes crowd the band of so small a cell, and an estimate of that, 0.22 eV, has been taken off the energy. Even so, the vacancy's energy can lie 0.5 eV from a lone one's.", "A learned potential (PET-OMat) gave DFT its first guesses. It also pushed the atoms around this vacancy to look for other minima, and the lowest that it reached in that way led DFT to a higher form. Seven further starting structures for DFT had a new bond between two of the vacancy's anions. Those gave no clearly lower form. Also relaxed: Ge2, 0.10 eV higher (its largest move is Te's 0.16 Å); Ge1 from a pushed guess, 0.98 eV higher (its largest move is Ge's 2.30 Å and its shortest new contact is Ge–Se at 2.67 Å).", "The remaining notes are on the crystal's structure and ground state.", "In r²SCAN+rVV10, a gap as narrow as this crystal's is often half the real one, or less."]}, "run_times": {"this_property": ["The learned potential PET-OMat, relaxations of a supercell with a vacancy (63 atoms, 2 defect positions): 42 s on 16 vCPUs (Intel Xeon).", "r²SCAN+rVV10 relaxation in a fixed cell, 11 runs (2×2×2 k-mesh): from 45 s (63 atoms, 7 steps) to 2.2 min (63 atoms, 12 steps) on 16 vCPUs (AMD EPYC), summing to 15 min.", "r²SCAN+rVV10 single point, 25 runs: from 20 s (63 atoms, 2×2×2 k-mesh) to 92 s (63 atoms, 2×2×2 k-mesh, spin-polarised) on 16 vCPUs (AMD EPYC), summing to 28 min.", "r²SCAN+rVV10 single point, 2 runs (8 atoms): 8 s (4×4×4 k-mesh) and 14 s (256 k-points) on 4 vCPUs (AMD EPYC).", "Together these used 12 vCPU-hours.", "Its runs, timed or not, include those on the perfect crystal, but not any shared ones behind its element's energy."]}}